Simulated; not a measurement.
{"formula": "C4H8ErNO8", "space_group": "P2_1", "property": "Bader charges", "method": {"name": "r²SCAN+rVV10, with Bader's analysis of the density", "program": "our DFT code", "known_error": "In our tests on ten compounds of lanthanides with 4f in the core, our DFT code's charge on the lanthanide was 0.03 to 0.08 e higher than VASP's, and no other element's differed by more."}, "notes": ["Sites are numbered by element in the order of the structure's list, and are given only where an element's atoms differ by 0.05 e or more.", "A Bader charge is not an oxidation state: in a salt it's usually smaller, and in an alloy it also counts how the atoms share the space.", "Our own script averages the atoms' charges, and gives any maximum of the density on a bond between two like atoms of a non-metal or metalloid to those atoms.", "The remaining notes are on the crystal's structure and ground state.", "Er is calculated as trivalent, with its 4f electrons held in the core, so their moment and levels are left out. Its PAW file is pslibrary's, regenerated with an added f projector that was set by agreement with VASP.", "The gap in r²SCAN+rVV10 is usually too narrow, but the 4f levels that are left out, above all Pr's and Tb's, can really lie inside a wide gap, and make the real one narrower still."], "values": {"mean_charges_e": {"N": -1.18, "H": 0.3, "Er": 2.33, "C": 1.7, "O": -1.29}, "charges_of_unlike_sites_e": {"H1": 0.51, "H2": 0.47, "H3": 0.07, "H4": 0.51, "H5": 0.52, "H6": 0.1, "H7": 0.12, "H8": 0.09}, "mean_basin_volumes_Å3": {"N": 15.8, "H": 4.1, "Er": 12.2, "C": 5.9, "O": 14.9}}, "structure": {"cell": {"a": 6.482, "b": 7.34, "c": 8.619, "beta": 92.83}, "sites": [["N", "2a", 0.0646, -0.0026, 0.1662], ["H", "2a", 0.0535, 0.8571, 0.1561], ["H", "2a", 0.078, 0.5541, 0.8524], ["H", "2a", 0.1051, 0.7851, 0.4298], ["H", "2a", 0.1085, 0.031, 0.2802], ["H", "2a", 0.1679, 0.0534, 0.0915], ["H", "2a", 0.2039, 0.3993, 0.2523], ["H", "2a", 0.4437, 0.6056, 0.6317], ["H", "2a", 0.515, 0.9106, 0.0761], ["Er", "2a", 0.3057, 0.0514, 0.7125], ["C", "2a", 0.0377, 0.7331, 0.5352], ["C", "2a", 0.1918, 0.5458, 0.2269], ["C", "2a", 0.4275, 0.4624, 0.5952], ["C", "2a", 0.463, 0.3017, 0.0091], ["O", "2a", 0.0145, 0.6088, 0.188], ["O", "2a", 0.1036, 0.115, 0.4797], ["O", "2a", 0.1081, 0.7926, 0.6632], ["O", "2a", 0.3162, 0.3617, 0.6748], ["O", "2a", 0.3504, 0.6419, 0.2379], ["O", "2a", 0.341, 0.1742, 0.9682], ["O", "2a", 0.4427, 0.8129, 0.8608], ["O", "2a", 0.4799, 0.911, 0.5219]], "relaxed_in": "r²SCAN+rVV10", "starting_structure": "a measured one from the Crystallography Open Database"}, "ground_state": {"method": "r²SCAN+rVV10", "program": "our DFT code", "energy_above_hull_meV_per_atom": 111, "magnetic_order_without_4f_moments": "none"}, "run_times": {"this_property": ["Our DFT code, r²SCAN+rVV10 single point with Bader charges (44 atoms, 96 k-points): 32 s on 16 vCPUs (AMD EPYC)."]}}